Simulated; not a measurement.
{"formula": "Ag6Mo10O33", "space_group": "P-1", "property": "the electronic and static permittivities, Born charges and optical vibrations at Γ", "method": {"name": "the dielectric response, starting from the crystal as relaxed in revPBE", "program": "our DFT code", "run_in": "revPBE", "as_run": ["Our DFT code calculated the response to a field and the vibrations at Γ by perturbation theory in revPBE, for the relaxed crystal."], "by_quantity": ["birefringence: revPBE, of the electrons alone, at long wavelengths; in size", "refractive index: revPBE, of the electrons alone, at long wavelengths"], "in_general": "Perturbation theory gives the electronic permittivity and, except in most magnets, the Born charges. Where it can't take the ground state's functional, another stands in. Harmonic vibrations give the ions' part. Against measurements, r²SCAN's electronic permittivity was typically 5% off (HSE06's 2%), at worst 31% high or 66% low, and the top frequency 3%. Across 120 crystals, r²SCAN's static permittivity was typically 4% off below 20, and 21% above. Our DFT code gives the electrons' response and force constants. A repeat uses VASP. Our own scripts take slopes where runs give only forces or Berry phases, impose symmetry and sum rules, find the modes, and apply Gonze and Lee's formulas."}, "notes": ["Our DFT code calculated the response to a field and the vibrations at Γ by perturbation theory in revPBE, for the relaxed crystal."], "caution": "Some of these results are doubtful; see the notes after them.", "structure": {"cell": {"a": 7.719, "b": 9.309, "c": 14.088, "alpha": 82.26, "beta": 88.28, "gamma": 85.23}, "sites": [["Ag", "2i", 0.2561, 0.5257, 0.379], ["Ag", "2i", 0.1985, -0.0138, 0.2919], ["Ag", "2i", 0.2429, 0.6321, 0.84], ["Mo", "2i", 0.0083, 0.7944, 0.5136], ["Mo", "2i", 0.1395, 0.2609, 0.964], ["Mo", "2i", 0.2496, -0.0217, 0.6513], ["Mo", "2i", 0.2219, 0.9081, 1.0504], ["Mo", "2i", 0.4914, 0.2004, 0.5018], ["O", "1a", 0, 0, 0], ["O", "2i", -0.0118, 0.0356, 0.3988], ["O", "2i", -0.006, 0.6513, 0.6027], ["O", "2i", 0.2109, 0.1139, 0.7211], ["O", "2i", 0.0542, 0.7584, 0.1054], ["O", "2i", 0.0645, 0.3069, 0.0735], ["O", "2i", 0.0811, 0.7131, 0.4123], ["O", "2i", 0.2253, 0.1533, 0.5161], ["O", "2i", 0.2753, 0.8193, 0.7327], ["O", "2i", 0.2477, 0.4051, 0.9045], ["O", "2i", 0.2704, 0.8377, 0.5252], ["O", "2i", 0.3131, 0.9121, 0.1627], ["O", "2i", 0.2971, 0.097, 0.9876], ["O", "2i", 0.4998, 0.3112, 0.589], ["O", "2i", 0.4251, 0.3209, 0.4004], ["O", "2i", 0.4796, 0.0026, 0.5979], ["O", "2i", 0.343, 0.7928, 0.9853]], "relaxed_in": "revPBE", "starting_structure": "a calculated one from the Materials Project"}, "values": {"electronic_permittivity": 3.38, "static_permittivity": null, "refractive_index": 1.838, "birefringence": 0.173, "lowest_optical_vibration_at_Γ_in_cm⁻¹": -115, "highest_vibration_at_Γ_without_the_longitudinal_shift_in_cm⁻¹": 958, "highest_vibration_at_Γ_with_the_longitudinal_shift_in_cm⁻¹": 962}, "notes_on_the_results": {"notes": ["Electronic permittivity ε∞, with the ions held: principal values of 3.00, 3.50 and 3.63, with a mean of 3.38. Well below the gap and above the vibrations, the mean gives a refractive index of 1.838, and the birefringence is 0.173.", "Born charges in e, as means over directions, with their range over an element's sites: Ag +1.13 to +1.22, Mo +3.60 to +4.88, O −2.56 to −0.96.", "The static permittivity is too unsure to count as a result. A vibration at Γ is imaginary, at 115i cm⁻¹, so in revPBE the crystal would distort, unless zero-point motion or heat holds it. The ions' response holds only at a minimum. Moving the atoms along the vibration at 115i cm⁻¹ would lower the space group to P1. From the electrons and the real vibrations alone, the static permittivity would be principal values of 6.55, 11.5 and 17.9, with a mean of 12.0.", "Optical vibrations at Γ, without the longitudinal shift, run from 115i to 958 cm⁻¹, and number 144. The lowest one's kinetic energy is 66% O and 33% Mo, and the highest one's 87% O and 13% Mo. With the field that a long polar wave brings, the highest frequency in any direction is 962 cm⁻¹.", "By site, the lowest vibration's kinetic energy is 47% O1, 17% Mo2 and 16% Mo4."], "on_the_method": {"caveats": ["The static permittivity is too unsure to count as a result. A vibration at Γ is imaginary, at 115i cm⁻¹, so in revPBE the crystal would distort, unless zero-point motion or heat holds it."]}}, "run_times": {"this_calculation": ["Our DFT code, revPBE DFPT Γ-point phonons, permittivity and Born charges with their ground state (49 atoms, 18 k-points, 18-point k-mesh for the density and further k-points of its own for the field's response): 6.7 min on 16 vCPUs (Intel Xeon)."]}}